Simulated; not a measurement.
{"formula": "Ag2HF3", "space_group": "P-1", "property": "relaxed structure and formation energy", "method": {"name": "r²SCAN", "program": "dft", "known_error": "On oxides and halides in our tests, it missed measured formation enthalpies by 0.07 eV per atom and volumes by 1% on average. Its competing phases and elements may have used any of our builds. Put on one zero, their energies agreed within 0.13 meV per atom in nine of ten, but about one magnetic run in fifty ended in another state."}, "notes": ["The hull is built from a list of measured and predicted phases of these elements, in the same method. Most of those were relaxed by a learned potential and then loosely by DFT, which in a few left the potential's cell as it was.", "In our tests the cohesive energies of 22 transition metals missed by 0.4 eV per atom on average, and a compound carries its elements' errors in proportion.", "A label such as Ag1 counts that element's sites, in the structure's order.", "The formation energy is relative to fcc Ag, H₂ molecules and F₂ molecules.", "Our list of phases has no other structure of this formula, so none was compared.", "r²SCAN puts Cu's and Ag's filled d levels too high, so such a compound's gap is typically 1 to 2 eV too narrow, and can close."], "structure": {"cell": {"a": 4.693, "b": 4.873, "c": 7.193, "alpha": 84.16, "beta": 72.69, "gamma": 74.08}, "sites": [["Ag", "2i", 0.0414, 0.2198, 0.0951], ["Ag", "2i", 0.2526, 0.2488, 0.4956], ["H", "2i", 0.4062, 0.727, 0.1928], ["F", "2i", 0.21, 0.7466, 0.5963], ["F", "2i", 0.2385, 0.6167, 0.1919], ["F", "2i", 0.4139, 0.1319, 0.8123]], "relaxed_in": "r²SCAN", "before_relaxation": {"source": "a calculated one from the Alexandria database", "space_group": "P-1", "cell": {"a": 4.615, "b": 5.311, "c": 7.224, "alpha": 85.53, "beta": 74.63, "gamma": 74.35}, "sites": [["Ag", "2i", 0.0449, 0.2217, 0.0856], ["Ag", "2i", 0.2502, 0.2492, 0.499], ["H", "2i", 0.3904, 0.7185, 0.1951], ["F", "2i", 0.2067, 0.7601, 0.6066], ["F", "2i", 0.2224, 0.6022, 0.1969], ["F", "2i", 0.4394, 0.1462, 0.8108]]}}, "values": {"formation_energy_eV_per_atom": -1.311, "energy_above_hull_meV_per_atom": 38, "cohesive_energy_eV_per_atom": 3.1, "band_gap_eV": 1.15, "gap_is_direct": false, "least_direct_gap_eV": 1.54, "density_g_per_cm3": 6.02, "volume_Å3_per_atom": 12.58, "magnetic_order": "none", "dimensions_of_bonding": 3, "is_polar": false, "nearest_neighbours_Å": {"H–F": 1.07, "Ag–F": 2.18}, "neighbours": {"Ag1": "7 F (2 at 2.18 to 2.24 and 5 at 2.59 to 2.98 Å, the nearest two 164° apart) and 2 Ag at 2.83 and 2.91 Å [1 more F at 3.30 Å]", "Ag2": "8 F at 2.42 to 2.82 Å and 2 Ag at 2.87 and 2.89 Å [AgF₈ square antiprism]", "H": "2 F at 1.07 and 1.22 Å (176° apart)", "F1": "5 Ag at 2.18 to 2.54 Å", "F2": "1 H at 1.07 Å and 4 Ag at 2.59 to 2.71 Å", "F3": "1 H at 1.22 Å and 4 Ag (1 at 2.24 and 3 at 2.57 to 2.88 Å)"}, "lowest_mixture_of_other_formulas": [{"formula": "AgHF2", "space_group": "I4/mcm", "share_of_atoms": 0.667, "formation_energy_eV_per_atom": -1.444, "structure_is_by_analogy": true}, {"formula": "AgF", "space_group": "P6_3/mmc", "share_of_atoms": 0.333, "formation_energy_eV_per_atom": -1.159, "structure_is_from": "our own calculations"}], "energy_above_that_mixture_meV_per_atom": 38}, "notes_on_the_results": {"notes": ["DFT reaches this structure both by itself and after a learned potential has taken the relaxation's first steps. No distortion of lower symmetry was looked for, except any that an order of spins or orbitals brings, so the crystal may be unstable against one.", "Through its 7 F, Ag1 shares faces with 3 Ag, edges with 5 Ag, and corners with 8 Ag. Through its 8 F, Ag2 shares faces with 4 Ag, edges with 5 Ag, and corners with 8 Ag.", "The AgF in the mixture lies 20 meV per atom below a measured form, which is in space group Fm-3m (COD 9008598).", "No lower state came from starting with parallel or opposed spins.", "The band gap is indirect, from the zone-boundary point k = (0.5, 0.5, 0) to Γ. The least direct gap lies at Γ. Here k is in the reciprocal axes of the conventional cell."]}, "run_times": {"relaxation_and_ground_state": ["The learned potential PET-MAD, first guess at the structure, which DFT may not use (12 atoms): 10 s on 4 vCPUs (Intel Xeon).", "r²SCAN single point, 5 runs (12 atoms): from 5 s (60 k-points, light settings) to 20 s (75 k-points, spin-polarised) on 4 vCPUs, summing to 63 s.", "r²SCAN single point, 2 runs: 8 s (24 atoms, 30 k-points, spin-polarised, light settings) and 9 s (12 atoms, 288 k-points) on 16 vCPUs (AMD EPYC).", "r²SCAN relaxation, 3 runs (12 atoms): from 6 s (48 k-points, 2 steps) to 11 s (75 k-points, 9 steps) on 16 vCPUs, summing to 26 s.", "r²SCAN single point with band energies (12 atoms, 75 k-points, bands at 239 k-points): 8 s on 16 vCPUs (AMD EPYC).", "r²SCAN single point with band energies (12 atoms, 75 k-points, bands at 29 k-points): 13 s on 4 vCPUs (Intel Xeon).", "Together these used 19 vCPU-minutes."]}}